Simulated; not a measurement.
{"formula": "AuSnP2", "space_group": "C2/m", "property": "optical response and colour of a metal", "method": {"name": "r²SCAN", "program": "dft", "known_error": "In our tests on 21 metals, its reflectance near 633 nm missed the measured one by 4 percentage points in the median, but by 19 to 28 in copper, TiN and AuAl₂, and in an earlier test by 38 in VN."}, "notes": ["The spectrum is that of independent particles, without local fields or spin–orbit coupling. The free electrons' damping isn't calculated, but taken as 0.1 eV. The transitions between bands are smeared by 0.1 eV, and their lifetimes, which would smooth peaks and dips, are left out.", "A reflectance is a flat surface's at normal incidence, and the colour is that of its mirror reflection in daylight. They and ε are means over polarisations. The film is free-standing and has that mean ε, and the sunlight is AM1.5G. The sphere is far smaller than the wavelength, and a value for a range is a mean over photon energy.", "r²SCAN puts the filled d bands of Au too high, so any transitions from them begin too low, in a true metal by some tenths of an eV.", "The lowest plasmon is taken as the first energy at which ε₁ rises through zero with an ε₂ under 2, or under 5 if that zero is sharp. The strongest peak of energy loss can lie far higher. Over 8 eV ε₁ often grazes zero, so the plasmon can be many eV wide, and another zero could have counted. Its energy hasn't been tested against measurement."], "values": {"unscreened_plasma_energy_of_free_electrons_eV": 5.9, "least_unscreened_plasma_energy_over_polarisations_eV": 4.4, "polarisation_of_plasmon_and_onset": "in the direction in which the crystal conducts best", "lowest_plasmon_eV": 15.75, "interband_onset_eV": null, "reflectance_percent": {"450 nm": 48, "550 nm": 48, "633 nm": 48, "650 nm": 48}, "permittivity_at_633_nm": {"ε1": 2.7, "ε2": 16}, "interband_ε2": {"0.5 eV": 11, "0.75 eV": 13, "1 eV": 14, "1.25 eV": 18, "1.5 eV": 18, "2 eV": 16, "3 eV": 14, "5 eV": 8.9}, "colour_CIELAB": {"L*": 75, "a*": -1, "b*": 1, "C*": 1}, "sunlight_absorbed_by_an_opaque_piece_percent": 42, "daylight_through_a_10_nm_film_percent": 25, "width_of_hyperbolic_range_eV": 0.0, "absorption_of_a_small_sphere_in_water_um2_per_um3": {"400 to 700 nm": 16, "700 to 1350 nm": 6.8}, "mean_interband_ε2_from_800_to_2500_nm": 15}, "structure": {"cell": {"a": 11.069, "b": 3.315, "c": 4.892, "beta": 111.22}, "sites": [["Au", "2a", 0, 0, 0], ["Sn", "2d", 0, 0.5, 0.5], ["P", "4i", 0.2336, 0, 0.1336]], "relaxed_in": "r²SCAN", "starting_structure": "a calculated one from the Alexandria database"}, "ground_state": {"method": "r²SCAN", "program": "dft", "energy_above_hull_meV_per_atom": 30, "magnetic_order": "none"}, "notes_on_the_results": {"notes": ["The free electrons' plasma energy is 5.90 eV (7.1 at 7° from c, 5.9 along b and 4.4 nearly perpendicular to the bc plane). The plasmon is given for light polarised in the direction in which the crystal conducts best. That polarisation's ε₁ first rises through zero at 4.13 eV, but with an ε₂ of 7.5 that is too damped to count as a plasmon. The lowest zero that is sharp, or has little loss, is the plasmon at 15.75 eV.", "Up to 8 eV, the mean ε₂ of the transitions between bands has local peaks of 18 at 1.5 eV and 18 at 2.3 eV. For light polarised in the direction in which the crystal conducts best, the ε₂ of the transitions between bands is already over 1 at 0.3 eV, the lowest energy that is looked at, so no onset is given. A clear window, in which it stays under 1 just above the plasmon, is looked for only where the plasmon lies under 5 eV.", "At 633 nm, by axis, ε is −2.6 + 11i at 3° from c, 2.2 + 11i along b and 8.5 + 25i nearly perpendicular to the bc plane. Depending on the polarisation, the reflectance runs from 41 to 54%, a contrast of 13 points.", "The absorption of a small sphere of it in water has no strong, clear peak between 0.5 and 5 eV, but rises to 58 μm² per μm³ by 5 eV. The sphere's plasmon needs ε₁ near −3.5 and a small ε₂.", "From 0.77 eV to 4.40 eV, ε₁ is negative for one polarisation and positive for another, and that is the widest of several such stretches. But to count as hyperbolic it has to be larger in size than ε₂ in both, and no such range is 0.05 eV wide. Within that stretch it comes nearest at 1.12 eV, where ε is −25 + 14i along c and 14 + 27i perpendicular to the bc plane."]}, "run_times": {"this_property": ["r²SCAN single point with independent-particle optics (4 atoms, 800 k-points, 400-point k-mesh for the optics, 48 bands, k·p interpolation between the k-points): 27 s on 4 vCPUs (AMD EPYC)."]}}